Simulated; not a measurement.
{"formula": "FeAuBrCl3", "space_group": "P1", "property": "band gap", "method": {"name": "HSE06, without phonons or spin–orbit coupling, but for the values that name the coupling", "program": "dft", "known_error": "In our tests on 44 magnetic insulators of 3d metals, HSE06 missed the measured gap, mostly an edge of absorption, by 0.7 eV on average, and was usually too wide."}, "notes": ["Whether the gap is direct is judged in the zone of the magnetic cell, which is twice as large as the crystal's primitive cell and folds its bands.", "That is with the moments along c, and is only an estimate, since a magnet's band edges may be other states in the two methods.", "The remaining notes are on the crystal's structure and ground state.", "r²SCAN+U+rVV10 can choose the wrong magnetic order, or give one to a crystal that really has none."], "caution": "The crystal's structure or ground state is in some doubt; see the notes after the results.", "values": {"band_gap_eV": 2.48, "gap_type": "indirect", "least_direct_gap_eV": 2.61, "band_gap_with_spin_orbit_eV": 2.35, "sizes_of_the_largest_moments_within_atomic_spheres_μB": {"Fe": 3.88, "Cl": 0.16, "Br": 0.11}}, "structure": {"cell": {"a": 5.8, "b": 5.695, "c": 6.223, "alpha": 115.42, "beta": 116.27, "gamma": 92.98}, "sites": [["Fe", "1a", 0, 0, 0], ["Au", "1a", 0.2459, 0.5225, 0.4614], ["Br", "1a", 0.4111, 0.3165, 0.1514], ["Cl", "1a", 0.0638, 0.6003, 0.743], ["Cl", "1a", 0.6465, 0.0575, 0.715], ["Cl", "1a", 0.9022, 0.8662, 0.2387]], "relaxed_in": "r²SCAN+U+rVV10 (U = 2.5 eV on Fe)", "starting_structure": "a calculated one from the Open Quantum Materials Database"}, "ground_state": {"method": "r²SCAN+U+rVV10", "program": "dft", "energy_above_hull_meV_per_atom": 120, "band_gap_eV": 1.65, "band_gap_with_spin_orbit_eV": 1.52, "magnetic_order": "antiferromagnetic"}, "notes_on_the_results": {"notes": ["The gap with spin–orbit coupling is HSE06's, less the 0.13 eV that the coupling takes from the gap in r²SCAN+U+rVV10 on this structure.", "The remaining notes are on the crystal's structure and ground state.", "The crystal's relaxation moved far from the starting structure.", "Started from a learned potential's guess instead, DFT relaxes the crystal into another form, with space group P1 and 27.57 Å³ per atom, which is 6 meV per atom lower, and which the energy above the hull doesn't count."]}, "run_times": {"this_property": ["HSE06 single point with band energies (12 atoms, 24 k-points, bands at 5 k-points, spin-polarised): 64 s on 16 vCPUs (Intel Xeon)."]}}